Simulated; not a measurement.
{"material": "amorphous Sn₇₅Ga₁₆In₉ oxide", "nominal_atomic_percent": {"Ga": 5.57, "In": 3.13, "O": 65.22, "Sn": 26.09}, "how_its_cells_were_made": "The learned potential PET-MAD-S 1.6 cooled 6 melts of about 100 atoms (starting temperature 3200 to 3600 K) at 71 to 80 K/ps, with its pressure corrected to DFT's, to 45% of their starting temperature, and then to 300 K in a few ps. VASP, in r²SCAN+rVV10 without spin, then relaxed each glass's atoms and volume at 0 K. Springs kept the hot anions from pairing. So fast a quench leaves more disorder than a real glass has, and the composition may really crystallise or unmix.", "cell": "Number 2 of 6. One cell's values scatter about the glass's.", "atoms_in_the_cell": {"Ga": 6, "In": 4, "O": 67, "Sn": 26}, "structure": {"method": "A learned potential's quench, last relaxed in r²SCAN+rVV10 by our DFT code.", "cubic_cell_side_angstrom": 11.068, "positions_angstrom": {"Ga": [[1.7, 10.07, 1.25], [7.38, 3.71, 10.37], [5.16, 5.35, 2.87], [0.79, 7.26, 0.73], [9.4, 1.17, 0.39], [2.36, 4.48, 5.11]], "In": [[7.26, 6.87, 10.05], [9.8, 0.03, 7.05], [9.53, 8.6, 4.8], [7.21, 8.94, 7.14]], "O": [[7.95, 6.38, 8.18], [6.77, 8.88, 9.39], [9.43, 0.19, 2.03], [1.84, 10.84, 10.58], [4.91, 7.1, 10.25], [5.79, 10.26, 4.16], [5.59, 7.4, 7.41], [8.94, 8.12, 2.84], [0.68, 8.99, 5.47], [2.87, 8.11, 8.32], [0.62, 1.18, 3.37], [3.53, 2.78, 10.39], [7.39, 8.34, 5.06], [8.62, 10.7, 10.67], [0.06, 9.06, 0.98], [6.1, 5.04, 9.47], [1.25, 3.0, 8.64], [0.41, 7.15, 7.81], [5.84, 3.64, 0.52], [8.22, 5.24, 6.06], [10.27, 4.77, 8.1], [3.2, 4.92, 8.83], [9.71, 2.81, 5.31], [3.19, 0.31, 1.45], [0.52, 1.21, 6.22], [1.2, 4.59, 6.65], [3.84, 8.61, 5.22], [2.47, 10.44, 6.49], [2.9, 0.95, 8.65], [4.64, 8.92, 2.37], [1.47, 6.92, 2.89], [7.11, 9.48, 1.5], [10.42, 6.66, 5.1], [6.87, 3.02, 5.9], [10.12, 1.69, 8.27], [1.29, 6.11, 10.47], [2.65, 6.38, 5.41], [7.68, 3.1, 8.59], [5.31, 1.93, 3.37], [9.27, 8.52, 6.95], [5.22, 1.17, 6.25], [3.98, 4.32, 3.99], [10.62, 6.11, 1.54], [3.43, 0.54, 4.37], [8.17, 2.23, 3.33], [5.31, 6.82, 3.99], [5.2, 3.04, 8.06], [5.25, 4.96, 6.26], [11.0, 1.68, 10.97], [1.02, 4.08, 3.94], [5.83, 0.71, 1.18], [4.1, 5.7, 1.29], [9.11, 5.03, 3.21], [8.2, 5.19, 11.06], [2.37, 8.33, 0.73], [6.62, 6.79, 1.9], [1.8, 9.78, 3.22], [3.15, 3.0, 6.08], [9.53, 10.71, 4.98], [4.56, 9.78, 10.6], [5.29, 9.97, 7.49], [8.06, 2.4, 0.5], [0.19, 10.29, 8.36], [6.6, 4.21, 3.17], [8.8, 7.71, 0.15], [7.75, 0.0, 7.41], [5.79, 0.81, 9.63]], "Sn": [[6.79, 4.68, 7.52], [1.51, 0.17, 4.81], [4.38, 4.64, 10.55], [3.73, 0.71, 10.54], [4.2, 7.74, 0.89], [6.49, 1.49, 7.83], [4.58, 6.77, 5.84], [1.16, 5.41, 8.65], [9.17, 9.38, 1.2], [2.11, 8.1, 4.29], [6.61, 10.43, 10.81], [9.8, 1.21, 3.8], [10.93, 3.06, 6.98], [1.34, 8.96, 7.45], [4.96, 2.92, 5.15], [6.48, 8.43, 3.26], [11.06, 5.63, 3.46], [8.14, 3.9, 4.57], [8.6, 6.27, 1.63], [4.64, 0.08, 2.76], [3.23, 2.9, 8.15], [4.41, 10.49, 5.8], [6.64, 2.48, 1.97], [0.78, 1.01, 9.32], [4.68, 8.6, 8.85], [9.65, 6.43, 7.05]]}}, "density": {"method": "The volume that VASP's r²SCAN+rVV10 gave after the learned potential's quench.", "known_error": "It was 4% from the measured density (root mean square) in 45 oxide glasses and dense films.", "g_per_cm3": 6.17}, "thermal_conductivity": {"method": "Calculated by the harmonic theory of Allen and Feldman, in r²SCAN+rVV10 without spin, by our plane-wave PAW DFT code. That relaxed the cell's atoms again at its volume, to 0.003 eV/Å, and found its force constants by perturbation theory, at 500 eV and Γ. They were interpolated to 4×4×4 wavevectors, with the long-ranged forces of the Born charges. A mode's diffusivity sums its couplings to the others by the heat flux, and we gave that sum's delta function a Gaussian's standard deviation of 1.1 meV, which is four spacings of the lower half of the modes. The modes have Bose–Einstein statistics, and the structure is frozen at every temperature. Anharmonicity, the long free paths of sound waves, any electrons' heat and a film's interfaces are left out.", "known_error": "It usually reads low, and it failed its check on films. For about 55 bulk oxide glasses at room temperature, it gave a median 0.8 of the measured value, and 0.65 to 1.1 for eight in ten. About a quarter of those were measured as diffusivities, which we multiplied by our own heat capacities. For 19 oxide and nitride films the median was 0.8 too, but that range was 0.5 to 1.6, and it predicted the changes between one laboratory's films no better than assuming none. In–Zn and In–Ga–Zn oxides read 0.45 to 0.75, and no oxide of Hf or Zr could be checked. Other temperatures are nearly unchecked, and the cold values can be much lower still, as Si₃N₄'s was at 100 K.", "at_300_k_w_per_m_k": 0.787, "along_x_y_and_z_at_300_k_w_per_m_k": [0.785, 0.787, 0.788], "by_temperature_w_per_m_k": {"100 K": 0.426, "150 K": 0.568, "200 K": 0.667, "250 K": 0.737, "300 K": 0.787, "400 K": 0.847, "500 K": 0.881, "600 K": 0.901}}, "dielectric_response": {"method": "Perturbation theory in r²SCAN+rVV10 by our DFT code, on a shifted 2×2×2 mesh, with the ions' part from the harmonic modes at Γ. One soft mode can dominate that part in a cell.", "known_error": "These weren't themselves checked against measurements. In 356 oxide cells both constants were a median 2% above those of a method in VASP, whose static constant erred by about 25% against measured oxides. That one was 1.6 to 1.8 times too high for five of nine films with much La or Zr, and only 0.4 to 0.6 of the four highest measured constants, those of Nb₂O₅, SrTa₂O₆, LaLuO₃ and a bismuth borate.", "electronic_dielectric_constant": 4.09, "static_dielectric_constant": 13.3, "mean_born_charges_e": {"Ga": 3.12, "In": 3.3, "O": -2.04, "Sn": 4.02}}, "run_times": ["r²SCAN+rVV10 relaxation, perturbation theory with a field and Allen–Feldman sums in our DFT code (103 atoms): 762 s on 16 vCPUs (AMD EPYC)."]}